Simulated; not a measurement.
{"formula": "La5Co2Al2", "space_group": "Pbam", "property": "orbital make-up of the electronic states", "method": {"name": "r²SCAN, with Löwdin's projections of the states", "program": "our DFT code", "known_error": "In our tests on 61 crystals, our DFT code and VASP agreed within 0.05 eV on a centre and 1 point on a share nine times in ten, but another choice of orbitals often changes a share by 10 to 60% of itself, and typically moves a centre by 0.1 eV, or by 0.3 for an early metal's d and 0.7 for a metal's p."}, "notes": ["Our DFT code projects the states on free atoms' orbitals, made orthogonal by Löwdin's method, and our own script averages over energy, so counts and shares are approximate.", "A shell's centre is the mean energy of the middle 80% of its filled states, over all its element's atoms, and its marks are the means around their 10% and 90% points. Its count includes its share of the bonds, so a formally empty shell has one too.", "Energies are from the Fermi level, and states are counted down to −12 eV, or −17 for La 5d and Al 3p. A shell may have gaps between its marks, so its centre is a mean and needn't be a level. Weight in a distant band can pull a mark far out, and the centre too.", "Densities of states are of both spins, and are converged to about 5%, except beside narrow peaks and in dips. Those at the Fermi level are averaged over about 0.1 eV, so beside a steep edge they take in its tail.", "The rest of the states lies in shells that aren't named, such as most elements' outer s, or in no orbital, as between the atoms. Most metals' empty p shells aren't projected on, so their neighbours' counts and shares take in part of that weight.", "The d shell of La is wide enough to take in part of the neighbours' states, so its weight in the filled states and at the Fermi level can be too high.", "The f shell of La is empty in the free atom, so its count is mixed in from other states, and its weight in the filled states and at the Fermi level depends much on the projection.", "The remaining notes are on the crystal's structure and ground state.", "r²SCAN puts the magnetic metals Cr, Fe and Co too low in energy beside many of their compounds, so one that has been made can seem unstable, most of all where that element is among its competing phases."], "structure": {"cell": {"a": 7.258, "b": 14.086, "c": 4.5}, "sites": [["La", "2a", 0, 0, 0], ["La", "4g", 0.0268, 0.2634, 0], ["La", "4h", 0.1541, 0.5741, 0.5], ["Co", "4g", 0.1517, 0.42, 0], ["Al", "4h", 0.2081, 0.8621, 0.5]], "relaxed_in": "r²SCAN", "starting_structure": "a guess, made by putting other elements into another crystal's structure, and relaxing or resizing it with learned potentials"}, "values": {"filled_shells": {"La 5d": {"electrons_per_atom": 2.4, "centre_eV": -1.6, "lower_mark_eV": -4.0, "upper_mark_eV": -0.3}, "La 4f": {"electrons_per_atom": 0.2, "centre_eV": -1.18, "lower_mark_eV": -2.5, "upper_mark_eV": -0.2}, "Co 3d": {"electrons_per_atom": 7.9, "centre_eV": -1.59, "lower_mark_eV": -2.3, "upper_mark_eV": -0.7}, "Al 3p": {"electrons_per_atom": 2.1, "centre_eV": -1.56, "lower_mark_eV": -3.1, "upper_mark_eV": -0.3}}, "states_at_the_fermi_level_per_eV_per_atom": 0.63, "mean_states_per_eV_per_atom_in_ranges_from_the_fermi_level": {"−1.5 to 0 eV": 1.21, "−0.3 to 0 eV": 0.85, "0 to 0.3 eV": 0.62, "0 to 1.5 eV": 0.91}, "shares_at_the_fermi_level_percent": {"La 5d": 45, "Al 3p": 19, "Co 3d": 19, "La 4f": 7, "the rest": 10}, "states_at_the_fermi_level_per_eV_per_atom_of_its_element": {"La 5d": 0.52, "La 4f": 0.082, "Co 3d": 0.52, "Al 3p": 0.53}}, "ground_state": {"method": "r²SCAN", "program": "our DFT code", "energy_above_hull_meV_per_atom": 46, "magnetic_order": "none"}, "notes_on_the_results": {"notes": ["Within 1.5 eV of the Fermi level the density of states, per eV and atom and averaged over about 0.1 eV, is highest (1.67) at the lower end of that range. Within 1.5 eV of the Fermi level it is lowest (0.62) at +0.10 eV."]}, "run_times": {"this_property": ["Our DFT code, r²SCAN single point with density of states (18 atoms, 120 k-points, 675-point k-mesh for the density of states): 66 s on 16 vCPUs (AMD EPYC)."]}}